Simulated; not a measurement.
{"fragment": "TiF2", "formula": "TiF2", "face": "γ-TiAl(110)", "about": "Part of a network of reactions for the thermal atomic layer deposition of TiAl on itself. The slab was cut from the crystal at rev-vdW-DF2's lattice (a = 2.808, c = 4.064 Å), and is 8.4 Å thick, with its lowest 57% of atoms held and Al outermost. Its indices are those of the usual four-atom cell, whose a is √2 times that one. In rev-vdW-DF2 it had the lowest surface energy, by only 1 to 3%, of 8 endings of 5 low-index faces that aren't polar, each in its smallest cell, at chemical potentials midway between those of the film's equilibria with its two neighbouring solids. In rev-vdW-DF2's tests of this slab with Cl, CO and an adatom, a finer k-mesh than the energies' moved an energy of adsorption by up to 0.02 eV (1.3%), a wider cell (where the site was the same) by 0.02 eV (1.4%), and more held layers by 0.09 eV (6.0%), where the percentages are of those energies' mean size. The film is taken to be this form of the crystal, though it may grow in another, or be amorphous. The clean slab has no moment in rev-vdW-DF2, but r²SCAN+rVV10 has a magnetic state that is 5 meV an atom lower, which isn't used.", "method": "Plane-wave PAW DFT. rev-vdW-DF2 made the structures and vibrations, from starts that learned potentials proposed, and r²SCAN+rVV10, optB88-vdW and RPBE are single points on those structures. optB88-vdW is close kin to rev-vdW-DF2, so their agreement shows little, and RPBE has no dispersion, so it binds large fragments too weakly. A star marks what is adsorbed. Each fragment is alone in its cell on a clean face, where a film that grows is crowded and rough. Energies are electronic, with no zero-point energy unless they say so. The slab is Al48Ti36, with its lowest 48 atoms held, in a cell of 1.37 nm² by 25 Å, with a dipole correction. Its k-mesh is 2×2 shifted for structures and 3×3 for energies, which are extrapolated from a Gaussian smearing of 0.2 eV. Each energy had a search for lower electronic states. rev-vdW-DF2's also tested for a magnet, and the other methods have spin only where it found one. Free molecules and solids were relaxed in rev-vdW-DF2 too, in cells and meshes of their own, and each method has one cutoff for them and the slab. Atoms count as bonded within 1.22 times the sum of their covalent radii plus 0.1 Å, and hollows of different stacking aren't told apart. Wavenumbers are with the slab held still, so by the reduced mass the stretch of a bond to one of its atoms is too low, by up to about half where that atom is much the lighter.", "search": "The learned potential PET-MAD relaxed 112 starts, which were made by docking it at random sites. It then tried 64 changes to the lowest. Another learned potential relaxed 144 more starts. DFT relaxed 3 of the proposed structures.", "known_errors": ["Against 9 binding energies of H, O and small molecules on Ru, Rh and Ir, derived from measurements, the mean absolute error was 0.33 eV (29% of the mean size) in rev-vdW-DF2, 0.49 (43%) in r²SCAN+rVV10, 0.33 (29%) in optB88-vdW and 0.29 (25%) in RPBE. In rev-vdW-DF2, all of them were too strong. RPBE's error is mostly that of NH₃ and two alkanes, which it binds too weakly or not at all. In rev-vdW-DF2, 7 differences between them of over 0.2 eV (0.61 on average) were 25% off, and 100% had the right sign. So rev-vdW-DF2 missed our pass mark (0.2 eV and 25%, with differences under 50% off and 85% right in sign). Trends between faces are barely tested. No measured case had a halogen, a precursor or a large ligand, or was on Mo or a compound.", "In all 26 whole reactions that were checked against tabulated enthalpies (of metal halides, carbonyls and RuO₄), all four methods put the way from the gaseous precursor to the film too far uphill, by a mean 1.6 to 1.9 eV a molecule (47% to 57% of the mean size). Their spread doesn't show this error, and how it's shared among the steps is unknown.", "A random 75 early fragments were searched again, about three times as hard and from another seed. In rev-vdW-DF2 that found a state over 0.1 eV lower (3% of a mean formation energy) in 6 of them, by at most 0.8 eV. The larger ones among them had had about 50 to 65 starts on PET-MAD, where later ones have 112."], "formation_energy_eV": {"reaction": "Ti(solid) + 2 HF(g) → TiF2* + H2(g)", "rev-vdW-DF2": -3.95, "r²SCAN+rVV10": -4.25, "optB88-vdW": -4.16, "RPBE": -3.56, "range": "0.69 eV, 17% of their mean size (0.30 eV without RPBE)", "signs": "agree"}, "in_rev-vdW-DF2": {"bonded": "Ti to 4 Al and 1 Ti; F to 1 Al (×2)", "bonds_to_the_slab_Å": {"Ti1–Ti(s)": [2.57], "Ti1–Al(s)": [2.79, 2.79, 2.81, 2.81], "F2–Al(s)": [1.92], "F3–Al(s)": [1.92]}, "own_bonds_Å": {"Ti1–F2": 1.97, "Ti1–F3": 1.97}, "bader_charge_e": -0.74, "bader_charges_e": {"Ti1": 0.98, "F2": -0.86, "F3": -0.86}, "work_function_eV": {"clean": 4.29, "with_it": 4.24}, "d_band_centre_of_the_bonded_atoms_when_clean_eV": 1.13, "moment_of_the_cell_μB": 0.36, "largest_move_of_a_slab_atom_Å": 0.14, "poses_and_their_eV_above_it_on_the_structures_mesh": [["Ti to 4 Al and 1 Ti; F to 1 Al (×2)", 0.0], ["Ti to 4 Al and 1 Ti; F to 1 Al (×2)", 0.33]], "structure_Å": "Ti1 0.00 0.00 1.25; F2 -1.41 1.21 1.89; F3 1.41 -1.21 1.89; Ti(s) 0.00 0.00 -1.32; Al(s) -2.08 -1.42 0.00; Al(s) 2.12 -1.41 0.11; Al(s) -2.12 1.41 0.11; Al(s) 2.08 1.42 0.00"}, "doubts": ["Some of these results are doubtful; see the notes after them."], "notes_on_the_results": {"doubts": ["It has a moment, but r²SCAN+rVV10 would make the whole slab a magnet. So that method ran without spin, and its energy includes rev-vdW-DF2's change with spin, of -0.01 eV.", "It has a moment in RPBE that differs from rev-vdW-DF2's by over 2 μB, so that energy may include the slab's own magnetism."]}, "run_times": ["a search for a fragment's poses with the learned potential PET-MAD (87 atoms): 379 s on 16 vCPUs (AMD EPYC).", "relaxations with a learned potential, and not DFT (87 atoms): 14 s on one shared H100.", "rev-vdW-DF2 relaxation of a slab, 4 runs (84 to 87 atoms): 24 to 374 s each on 16 vCPUs (AMD EPYC, Intel Xeon).", "rev-vdW-DF2 single point on a slab, with a search for lower electronic states, 4 runs (84 to 87 atoms): 22 to 347 s each on 16 vCPUs (AMD EPYC, Intel Xeon).", "r²SCAN+rVV10 single point on a slab, with a search for lower electronic states, 2 runs (84 to 87 atoms): 85 to 99 s each on 16 vCPUs (AMD EPYC).", "optB88-vdW single point on a slab, with a search for lower electronic states, 2 runs (84 to 87 atoms): 35 to 1,005 s each on 16 vCPUs (AMD EPYC, Intel Xeon).", "RPBE single point on a slab, with a search for lower electronic states, 2 runs (84 to 87 atoms): 26 to 315 s each on 16 vCPUs (AMD EPYC).", "rev-vdW-DF2 force constants of an adsorbate by finite differences in the DFT code (87 atoms): 1,345 s on 16 vCPUs (Intel Xeon)."]}